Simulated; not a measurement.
{"formula": "NiCu", "space_group": "P4/mmm", "property": "barrier to an atom's migration", "of": {"atom": "Cu", "mechanism": "interstitial", "path": "the easiest"}, "method": {"name": "a search for hops in the learned potential PET-OMat, which gave no path to be calculated in r²SCAN", "program": "UPET 0.3.1 and ASE 3.30", "known_error": "For self-interstitials in our tests, plain r²SCAN was within 0.06 eV of the measured barrier in four pure metals, and 0.8 eV above it in platinum."}, "notes": ["The search ran in the learned potential PET-OMat, in a supercell of 64 atoms that repeats every 9.9 Å, with the crystal's lattice held. The interstitial and its saddles were then relaxed again in a cell of 320 atoms (14.1 Å), whose energies are given.", "Within one search, any second potential only recalculates the energies, with no atom moved, and its figures aren't given here."], "caution": "The crystal's structure or ground state is in some doubt; see the notes after the results.", "structure": {"cell": {"a": 2.484, "c": 3.531}, "sites": [["Ni", "1a", 0, 0, 0], ["Cu", "1d", 0.5, 0.5, 0.5]], "relaxed_in": "r²SCAN", "starting_structure": "an ordered model of a disordered alloy, made by putting other elements into a structure from the Materials Project or the Crystallography Open Database and relaxing it with the learned potential PET-OMat"}, "values": {"barrier_eV": null}, "ground_state": {"method": "r²SCAN", "program": "dft", "energy_above_hull_meV_per_atom": 80, "magnetic_order": "ferromagnetic"}, "notes_on_the_results": {"notes": ["No barrier is given, since in the learned potential PET-OMat the extra Cu takes a site of Ni and pushes that atom out, which would then move on in its place.", "The interstitial can rest in several forms. The lowest turned up only along one of the paths, and is at (0.00, 0.00, 0.00), with 5 Ni at 2.49 to 2.57 Å and 8 Cu at 2.51 to 2.58 Å (2 atoms of Ni have moved up to 2.5 Å). Form A, which is 0.22 eV higher, is at (0.29, 0.29, 0.00), with 3 Ni at 2.04 to 2.17 Å and 2 Cu at 2.17 Å (1 atom of Ni has moved 1.0 Å). Form B, which is 0.34 eV higher, is a pair of Cu atoms 2.05 Å apart that share one Cu site. Form C, which is 0.68 eV higher, is a pair of Cu atoms 2.04 Å apart that share one Cu site.", "Energies are counted from the interstitial's lowest form. The interstitial's lowest hops are one from form A to form B, in which 2 atoms move together, by 1.03 and 1.01 Å, with its saddle at 0.43 eV; one from form A to form A, of 1.78 Å in the ab plane, at 0.60 eV (1.12 in the smaller cell); one from form C to form C, in which 3 atoms move together, by 1.04, 1.02 and 1.02 Å, at 0.83 eV. Of 12 candidate hops, 11 were followed to a saddle, and 8 of those proved to be several hops in a row.", "As the potential relaxes them, without DFT, the hops that it followed to a saddle cross the crystal along c at 0.43 eV, which fails a check and may be far off. That figure doesn't count as a value. Every barrier, place, length and energy here, but the perfect crystal's, comes from structures that the learned potential relaxed and DFT didn't.", "The remaining notes are on the crystal's structure and ground state.", "Another structure of this formula, one from the Materials Project in space group R-3m, lies 41 meV per atom below the crystal.", "DFT often gives a metal weak moments that the real one lacks, so this one's may not be real."]}, "run_times": {"this_property": ["The learned potential PET-OMat, relaxations and nudged elastic bands for an interstitial's hops (65 atoms, at least 11 paths, minima and saddles relaxed again with 321 atoms): 35 min on 16 vCPUs (AMD EPYC)."]}}